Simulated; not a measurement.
{"formula": "KCrP2S7", "space_group": "C2", "property": "Bader charges", "method": {"name": "r²SCAN, with Bader's analysis of the density", "program": "our DFT code", "known_error": "In our tests on over 100 crystals, our DFT code's and VASP's mean charges of an element differed by 0.01 e in the median, and by about 0.3 e at most, in perchlorates, where our DFT code's match a calculation with all the electrons."}, "notes": ["Sites are numbered by element in the order of the structure's list, and are given only where an element's atoms differ by 0.05 e or more.", "A Bader charge is not an oxidation state: in a salt it's usually smaller, and in an alloy it also counts how the atoms share the space.", "Our own script averages the atoms' charges, and gives any maximum of the density on a bond between two like atoms of a non-metal or metalloid to those atoms.", "The remaining notes are on the crystal's structure and ground state.", "r²SCAN can choose the wrong magnetic order, or give one to a crystal that really has none."], "caution": "The crystal's structure or ground state is in some doubt; see the notes after the results.", "structure": {"cell": {"a": 8.581, "b": 9.698, "c": 6.406, "beta": 97.12}, "sites": [["K", "2a", 0, 0, 0], ["Cr", "2b", 0, 0.3949, 0.5], ["P", "4c", 0.2028, 0.7406, 0.5777], ["S", "2b", 0, 0.8685, 0.5], ["S", "4c", 0.1476, 0.5666, 0.7236], ["S", "4c", 0.1629, 0.3664, 0.2215], ["S", "4c", 0.1794, 0.2249, 0.6754]], "relaxed_in": "r²SCAN", "starting_structure": "a measured one from the Crystallography Open Database"}, "values": {"mean_charges_e": {"K": 0.88, "Cr": 1.42, "P": 1.61, "S": -0.79}, "charges_of_unlike_sites_e": {"S1": -0.63, "S2": -0.84, "S3": -0.8, "S4": -0.8}, "mean_basin_volumes_Å3": {"K": 23.3, "Cr": 9.9, "P": 10.3, "S": 29.7}}, "ground_state": {"method": "r²SCAN", "program": "our DFT code", "energy_above_hull_meV_per_atom": 0, "magnetic_order": "antiferromagnetic"}, "notes_on_the_results": {"notes": ["The remaining notes are on the crystal's structure and ground state.", "Without a U, the gap in r²SCAN of a compound with moments on an open d shell can be several times too narrow."]}, "run_times": {"this_property": ["Our DFT code, r²SCAN single point with Bader charges (22 atoms, 80 k-points, spin-polarised): 32 s on 16 vCPUs (AMD EPYC)."]}}